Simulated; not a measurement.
{"property": "core-level binding energies and their shifts (XPS)", "surface": "bare hexagonal La₂O₃(0001)", "species": "What this step leaves on the surface.", "step": "Dissociative adsorption, on bare hexagonal La₂O₃(0001): SiMe₃(NMe₂) dissociates at its bond to NMe₂", "equation": "SiMe₃(NMe₂) → SiMe₃* + NMe₂*", "notation": "A star marks what is bound to the surface. Me is methyl and NMe₂ is dimethylamido.", "molecules": ["SiMe₃(NMe₂), (dimethylamino)trimethylsilane (DMATMS)"], "structure_from": "r²SCAN+rVV10 in our DFT code relaxed it, after a search with a learned potential. In that functional the step's energy is -1.20 eV, where a negative one is downhill. That doesn't show that the step occurs, and the product may have lower forms.", "series": ["Core levels after a step on several surfaces: SiMe₃(NMe₂) dissociates at its bond to NMe₂, changing the surface"], "slab": "The slab was cut from the bulk crystal, with 2 layers of five planes, of which the lowest is held. Its back is bare and relaxed. Here its cell has 54 O, 36 La, Si, 5 C, 15 H and N in all, on 1.20 nm², which makes 0.83 of the added species per nm².", "definition": "A binding energy is the energy that takes one electron out of that atom's core shell, with the other electrons relaxed and the nuclei held, as in the main line of an X-ray photoelectron spectrum (XPS). It counts from the clean face's vacuum level, with the substrate's own lines held where they are on the clean face, as spectra are aligned in practice. A measured spectrum counts from the sample's Fermi level, and so lies several eV lower, so it's the distances between the lines here, the substrate's included, that compare with one. A shift is this line less the other, so that a positive one is a higher binding energy. Its initial-state part is the change in the depth of the shell's Kohn–Sham level without a hole, and its final-state part is the rest, which is negative where the hole is better screened. Satellites, multiplets and vibrations are left out.", "method": "Plane-wave PAW DFT in VASP 6.6.1, in r²SCAN, HSE06 and PBEsol, all on that one structure, with a cutoff of 450 eV, real-space projectors, Gaussian smearing of 0.05 eV, the Γ point, and the Coulomb kernel cut off across the vacuum. The PAW files are O, La, Si_GW, C, H and N_GW. Each energy is the difference of two self-consistent total energies, with and without the hole (ΔSCF). The hole is spherical and has no spin, and the rest of the core is frozen. The runs have no spin. The electron leaves the slab. Our own classical correction turns the thin slab, with a hole in every cell, into a thick solid with one hole. It treats the hole as a charge in a layered dielectric (after Komsa and Pasquarello, Phys. Rev. Lett. 110, 095505, 2013), whose permittivity is the slab's own answer to a field in r²SCAN. With a hole the bands' fillings are held, with few or no empty bands, so VASP's warnings of too few bands and of their order are expected. The energy is minimised until a step gains under 3 meV, or for at most 16 steps (twice, if those still gain over 30), in PBEsol from the ground state's orbitals, and then in each other functional from the last one's. That aims at the state which grows out of the ground state, though where the hole pulls an empty level down, electrons can drift into it. Charges are Bader's, from critic2, and count the hole's own. They're only a rough guide to a shift, since a hole makes its atom's basin swell, and the border between two atoms of one element moves easily. So a species' gain of Bader electrons overstates what the hole draws from the slab, most of all where its atom is bonded to the surface. A bond here is a distance within about 0.4 Å of the sum of two covalent radii. For H that is 0.3 Å, so a line's fragment may be named without an H that bridges to the surface.", "scale": "The calculation gives only differences, so each functional is made to match one measured line of each element, which no shift depends on: Si 2p3/2 at 107.1 eV in SiH4 gas (our estimate from the 107.3 eV that Ozaki et al., 2016 give for Si 2p, which we take for the doublet's centre); N 1s at 405.52 eV in NH3 gas (as given by Jana and Herbert, 2023); C 1s at 290.84 eV in CH4 gas (as given by Wang and Chong, 2025); O 1s at 539.9 eV in H2O gas (as given by Ozaki et al., 2016).", "known_errors": "Our lab check was on OH, water and small molecules on oxides, half of them on TiO₂. r²SCAN missed 14 measured shifts between two lines of one element in one sample by 0.30 eV on average, or 11% of their mean size (HSE06 by 0.31 eV and PBEsol by 0.29 eV), and by 1.1 at most, and had the right sign in 14 of the 14 of 0.2 eV or more. It missed 4 distances between lines of unlike elements by 0.34 eV on average, or 0.16% (HSE06 by 0.26 eV and PBEsol by 0.53 eV), and by 0.5 at most. That met our own marks. It had no case like this one, with such a species on this sort of substrate, so these values' errors may be larger. On the molecules by which we chose the PAW files, r²SCAN's shifts differed on average from those of all-electron PySCF, whose whole core relaxes, by 0.18 eV for Si (7%; 6 molecules; 0.11 eV in the final-state part alone), 0.04 eV for N (1%; 8 molecules; 0.02 eV in the final-state part alone), 0.05 eV for C (1%; 10 molecules; 0.03 eV in the final-state part alone) and 0.03 eV for O (2%; 8 molecules; 0.05 eV in the final-state part alone). In tests on a few insulators and semiconductors, a line moved by 0.03 eV on average and 0.16 at most with the holes twice as far apart, at the same coverage (21 holes, in PBEsol); by 0.03 eV on average and 0.10 at most with a thicker slab (9 holes, in PBEsol); by 0.01 eV on average and 0.08 at most with a finer k-mesh (15 holes, in PBEsol); by 0.03 eV on average and 0.13 at most with a cutoff of 600 eV and exact projectors (9 holes, in r²SCAN). Between our thin slabs of one compound, the distance of the substrate's own lines from each other varies by up to about 0.4 eV (0.7 in SrTiO₃). No shift of a surface species from a free molecule was checked against measurements, and such a one also has the error of the face's vacuum level. The lines are for this coverage, and include the field of the species in the other cells. In three PBEsol tests outside metals, a quarter of the coverage moved a line by 0.14 to 0.37 eV, or 14 to 27% of the species' change to the vacuum level. A line also depends on its structure: bonds 0.02 Å shorter moved one molecule's Hf 4f by 0.22 eV.", "not_calculated": "La's line, which charge transfer splits in two.", "substrate": {"about": "Its own lines are of a hole on one atom near the clean slab's middle, which is only 5 Å under its outermost atoms, moved by their initial-state shifts to the mean of that element's atoms there.", "doubt": "The energy of the hole in O was slow to settle, so such a line, and the shifts from it, are less sure.", "binding_energy_eV": {"O 1s": {"r²SCAN": 533.14, "HSE06": 533.09, "PBEsol": 533.43}}, "electronic_permittivity_in_the_slab's_middle_in_r²SCAN": 4.3, "change_of_the_vacuum_level_from_the_clean_face's_in_r²SCAN_eV": -0.24}, "lines": [{"line": "Si 2p3/2", "atom": "Si1", "which_is": "Si in C3H9Si, bonded to 3 C, and to O of the surface", "atoms_like_it_with_itself": 1, "bond_lengths_ang": {"C": [1.86, 1.87, 1.87], "surface O": [1.65]}, "height_over_the_clean_face's_outermost_heavy_atom_ang": 2.2, "doubt": "Its energy was slow to settle, as La₂O₃'s is without a hole too, and so is a little less sure.", "binding_energy_eV": {"r²SCAN": 105.43, "HSE06": 105.48, "PBEsol": 105.36}, "shifts": [{"from": "free SiMe3(NMe2)'s Si bonded to N and 3 C", "eV": {"r²SCAN": -0.43, "HSE06": -0.39, "PBEsol": -0.5}, "initial-state_part_in_r²SCAN_eV": 0.55, "final-state_part_in_r²SCAN_eV": -0.98}], "in_r²SCAN": {"bader_charge_without_and_with_the_hole_e": [2.9, 2.22], "species'_gain_of_bader_electrons_with_the_hole": 0.28, "correction_for_the_hole's_images_already_included_eV": 3.21}}, {"line": "N 1s", "atom": "N2", "which_is": "N in C2H6N, bonded to 2 C, and to 2 La of the surface", "atoms_like_it_with_itself": 1, "bond_lengths_ang": {"C": [1.45, 1.45], "surface La": [2.59, 2.64]}, "height_over_the_clean_face's_outermost_heavy_atom_ang": 1.3, "doubt": "Its energy was slow to settle, as La₂O₃'s is without a hole too, and so is a little less sure.", "binding_energy_eV": {"r²SCAN": 401.61, "HSE06": 401.64, "PBEsol": 401.81}, "shifts": [{"from": "free SiMe3(NMe2)'s N bonded to 2 C and Si", "eV": {"r²SCAN": -2.12, "HSE06": -2.12, "PBEsol": -2.08}, "initial-state_part_in_r²SCAN_eV": -0.48, "final-state_part_in_r²SCAN_eV": -1.64}], "in_r²SCAN": {"bader_charge_without_and_with_the_hole_e": [-1.25, -1.19], "species'_gain_of_bader_electrons_with_the_hole": 0.25, "correction_for_the_hole's_images_already_included_eV": 3.07}}, {"line": "C 1s", "atom": "C3", "which_is": "C in C2H6N, bonded to 3 H and N, and to La of the surface", "atoms_like_it_with_itself": 1, "bond_lengths_ang": {"H": [1.1, 1.11, 1.12], "N": [1.45], "surface La": [3.08]}, "height_over_the_clean_face's_outermost_heavy_atom_ang": 1.8, "doubt": "Its energy was slow to settle, as La₂O₃'s is without a hole too, and so is a little less sure.", "binding_energy_eV": {"r²SCAN": 290.29, "HSE06": 290.34, "PBEsol": 290.24}, "shifts": [{"from": "free SiMe3(NMe2)'s C bonded to 3 H and N", "eV": {"r²SCAN": -0.87, "HSE06": -0.83, "PBEsol": -0.9}, "initial-state_part_in_r²SCAN_eV": 0.62, "final-state_part_in_r²SCAN_eV": -1.49}], "in_r²SCAN": {"bader_charge_without_and_with_the_hole_e": [0.37, -0.75], "species'_gain_of_bader_electrons_with_the_hole": 0.18, "correction_for_the_hole's_images_already_included_eV": 3.11}}, {"line": "C 1s", "atom": "C4", "which_is": "C in C3H9Si, bonded to 3 H and Si, and to La of the surface", "atoms_like_it_with_itself": 1, "bond_lengths_ang": {"H": [1.09, 1.1, 1.1], "Si": [1.87], "surface La": [3.23]}, "height_over_the_clean_face's_outermost_heavy_atom_ang": 2.6, "doubt": "Its energy was slow to settle, as La₂O₃'s is without a hole too, and so is a little less sure.", "binding_energy_eV": {"r²SCAN": 288.87, "HSE06": 288.94, "PBEsol": 288.87}, "shifts": [{"from": "free SiMe3(NMe2)'s C bonded to 3 H and Si", "eV": {"r²SCAN": -0.8, "HSE06": -0.76, "PBEsol": -0.87}, "initial-state_part_in_r²SCAN_eV": 0.33, "final-state_part_in_r²SCAN_eV": -1.13}], "in_r²SCAN": {"bader_charge_without_and_with_the_hole_e": [-0.78, -1.44], "species'_gain_of_bader_electrons_with_the_hole": 0.14, "correction_for_the_hole's_images_already_included_eV": 3.26}}, {"line": "C 1s", "atom": "C5", "which_is": "C in C2H6N, bonded to 3 H and N", "atoms_like_it_with_itself": 1, "bond_lengths_ang": {"H": [1.1, 1.1, 1.1], "N": [1.45]}, "height_over_the_clean_face's_outermost_heavy_atom_ang": 2.3, "doubt": "Its energy was slow to settle, as La₂O₃'s is without a hole too, and so is a little less sure.", "binding_energy_eV": {"r²SCAN": 289.71, "HSE06": 289.73, "PBEsol": 289.69}, "shifts": [{"from": "free SiMe3(NMe2)'s C bonded to 3 H and N", "eV": {"r²SCAN": -1.45, "HSE06": -1.44, "PBEsol": -1.46}, "initial-state_part_in_r²SCAN_eV": -0.13, "final-state_part_in_r²SCAN_eV": -1.32}], "in_r²SCAN": {"bader_charge_without_and_with_the_hole_e": [0.39, -0.75], "species'_gain_of_bader_electrons_with_the_hole": 0.18, "correction_for_the_hole's_images_already_included_eV": 3.18}}, {"line": "C 1s", "atom": "C6", "which_is": "C in C3H9Si, bonded to 3 H and Si", "atoms_like_it_with_itself": 2, "bond_lengths_ang": {"H": [1.09, 1.09, 1.1], "Si": [1.86]}, "height_over_the_clean_face's_outermost_heavy_atom_ang": 3.1, "doubt": "Its energy was slow to settle, as La₂O₃'s is without a hole too, and so is a little less sure.", "binding_energy_eV": {"r²SCAN": 288.91, "HSE06": 288.95, "PBEsol": 288.91}, "shifts": [{"from": "free SiMe3(NMe2)'s C bonded to 3 H and Si", "eV": {"r²SCAN": -0.77, "HSE06": -0.74, "PBEsol": -0.83}, "initial-state_part_in_r²SCAN_eV": 0.28, "final-state_part_in_r²SCAN_eV": -1.05}], "in_r²SCAN": {"bader_charge_without_and_with_the_hole_e": [-0.77, -1.42], "species'_gain_of_bader_electrons_with_the_hole": 0.14, "range_of_the_like_atoms'_initial-state_shifts_from_this_one_eV": [0.0, 0.15], "correction_for_the_hole's_images_already_included_eV": 3.33}}, {"line": "O 1s", "atom": "O7", "which_is": "surface O bonded to 3 La, and to Si of the species", "atoms_like_it_with_itself": 1, "bond_lengths_ang": {"La": [2.61, 2.63, 2.65], "species Si": [1.65]}, "height_over_the_clean_face's_outermost_heavy_atom_ang": 0.5, "doubt": "Its energy was slow to settle, as La₂O₃'s is without a hole too, and so is a little less sure.", "binding_energy_eV": {"r²SCAN": 535.17, "HSE06": 535.18, "PBEsol": 535.24}, "shifts": [{"from": "the substrate's own line", "eV": {"r²SCAN": 2.03, "HSE06": 2.09, "PBEsol": 1.82}, "initial-state_part_in_r²SCAN_eV": 1.22, "final-state_part_in_r²SCAN_eV": 0.81}], "in_r²SCAN": {"bader_charge_without_and_with_the_hole_e": [-1.58, -0.92], "correction_for_the_hole's_images_already_included_eV": 3.04}}, {"line": "O 1s", "atom": "O8", "which_is": "surface O bonded to 4 La", "atoms_like_it_with_itself": 1, "bond_lengths_ang": {"La": [2.33, 2.35, 2.39, 2.48]}, "height_over_the_clean_face's_outermost_heavy_atom_ang": -1.0, "doubt": "Its energy was slow to settle, as La₂O₃'s is without a hole too, and so is a little less sure.", "binding_energy_eV": {"r²SCAN": 532.94, "HSE06": 532.91, "PBEsol": 533.24}, "shifts": [{"from": "the substrate's own line", "eV": {"r²SCAN": -0.2, "HSE06": -0.18, "PBEsol": -0.18}, "initial-state_part_in_r²SCAN_eV": -0.32, "final-state_part_in_r²SCAN_eV": 0.12}], "in_r²SCAN": {"bader_charge_without_and_with_the_hole_e": [-1.34, -0.84], "correction_for_the_hole's_images_already_included_eV": 2.84}}], "agreement_of_the_functionals": {"shifts_whose_sign_they_agree_on": 8, "shifts_whose_sign_they_disagree_on": 0, "their_mean_span": "0.09 eV, or 8% of the shifts' mean size"}, "clean_face's_top_atoms'_binding_energies_in_r²SCAN_eV": ["O bonded to 3 La, 0.0 Å deep: 533.11", "O bonded to 6 La, 2.1 Å deep: 532.89"], "structure": {"about": "In Å, with z along the outward normal. The atoms with lines are numbered, and the rest of the species and the slab's nearest atoms follow.", "cell_ang": [[11.786, 0.0, 0.0], [-5.893, 10.207, 0.0], [0.0, 0.0, 25.0]], "atoms": ["Si1 0.00 0.00 0.00", "N2 -4.18 -1.32 -0.85", "C3 -4.49 0.00 -0.34", "C4 1.65 -0.78 0.42", "C5 -4.45 -2.33 0.16", "C6 -1.30 -0.96 0.92", "O7 -0.25 -0.05 -1.63", "O8 -4.14 0.12 -3.20", "H 1.68 -1.84 0.16", "H 2.52 -0.29 -0.05", "H 1.81 -0.72 1.50", "C -0.02 1.79 0.55", "H 0.09 1.87 1.63", "H -0.97 2.29 0.29", "H 0.80 2.38 0.11", "H -2.28 -0.47 0.91", "H -1.01 -1.08 1.97", "H -1.44 -1.97 0.51", "H -3.98 -3.28 -0.13", "H -5.52 -2.54 0.32", "H -4.01 -2.08 1.14", "H -3.71 0.75 -0.59", "H -4.57 0.03 0.76", "H -5.45 0.46 -0.69", "La -4.17 2.43 -2.86", "La -2.33 -1.27 -2.65", "La -6.07 -1.20 -2.69", "O 3.76 -0.04 -2.09", "La -4.14 -0.01 -5.68", "La -0.24 2.34 -2.74", "La 1.85 -1.20 -2.77", "O 1.76 3.39 -2.15", "O -2.16 -3.48 -2.06", "O 1.75 -3.42 -2.08", "O -6.16 -3.48 -2.23", "O -6.43 1.35 -4.33", "O 1.83 7.68 -4.23", "O -1.78 1.30 -4.26", "La 1.76 5.65 -2.72", "O -2.21 3.41 -2.06", "O -0.22 -2.20 -4.13", "O -6.10 3.42 -2.08", "O 1.68 1.01 -4.16"]}, "run_times": ["the ground state of a slab in VASP, in PBEsol and then r²SCAN and then HSE06, with its answer to a field (112 atoms): 3,646 s on 16 vCPUs (Intel Xeon).", "a core hole of a slab in VASP, in PBEsol and then r²SCAN and then HSE06, 8 runs (112 atoms): 1,738 to 2,560 s each on 16 vCPUs (AMD EPYC, Intel Xeon)."]}